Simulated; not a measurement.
{"formula": "SrLaSbTe", "space_group": "R3m", "property": "point defect", "of": {"defect": "Sr vacancy"}, "method": {"name": "r²SCAN+rVV10 supercell at one k-point, searched from several starting structures in PBEsol, corrected for its size, and set against HSE06's band edges", "program": "VASP 6.6.1, with our DFT code for the band edges and the permittivity, and pydefect 0.10.1 for the correction"}, "notes": ["Charges from +4 to −2 were calculated, in a supercell of 48 atoms whose images lie 12.4 Å apart. There, at one mean-value k-point, away from Γ, VASP relaxed 42 defect structures with PBEsol, and then, with r²SCAN+rVV10, the best at each charge that the defect held. A relaxation stops, often at its first step in the second functional, once it is predicted to gain under 4 meV more in the first or 8 meV in the second, and that gain is counted. One that runs out of steps may have up to 50 meV left. The size correction (after Kumagai and Oba) uses a static permittivity of 14.7 to 19.0 by axis.", "Only the nearest neighbours are listed, so longer bonds may be left out.", "The remaining notes are on the crystal's structure and ground state.", "Without spin–orbit coupling, a narrow gap in r²SCAN+rVV10 of a compound of Sb, Te, Hg or Tl can be too wide as well as too narrow.", "With spin–orbit coupling a gap in r²SCAN+rVV10 is usually too narrow, so it needn't be nearer the real one than the gap without."], "caution": "Some of these results are doubtful; see the notes after them.", "structure": {"cell": {"a": 4.674, "c": 22.954}, "sites": [["Sr", "3a", 0, 0, 0], ["La", "3a", 0, 0, 0.4928], ["Sb", "3a", 0, 0, 0.7514], ["Te", "3a", 0, 0, 0.2448]], "relaxed_in": "r²SCAN+rVV10", "starting_structure": "a calculated one from the Alexandria database"}, "values": {"host_band_gap_eV": 0.91, "stable_charges": [2, -2], "transition_levels": [{"charges": "+2/-2", "above_valence_band_eV": 0.31, "below_conduction_band_eV": 0.6}], "formation_energy_with_fermi_level_at_valence_band_top_eV": {"+4": 2.69, "+3": 2.23, "+2": 1.93, "+1": 2.66, "0": 2.98, "-2": 3.19}, "formation_energy_with_fermi_level_in_mid_gap_eV": 2.28, "growth_for_these_energies": {"favours_the_defect": "most", "chemical_potentials_from_elements_at_0_K_eV": {"Sr": -2.64}, "in_equilibrium_with": ["the phases into which the crystal would decompose, in its place", "solid LaSb from the Materials Project", "solid SrTe from the Materials Project", "solid LaSbTe from the Materials Project"]}, "opposite_growth": {"chemical_potentials_from_elements_at_0_K_eV": {"Sr": -0.48}, "in_equilibrium_with": ["the phases into which the crystal would decompose, in its place", "solid LaSb from the Materials Project", "solid SrTe from the Materials Project", "solid Sr₃LaSb₃ (structure by analogy)", "solid La₆Sb₅Te from Alexandria"], "adds_to_formation_energy_eV": 2.16}, "capture_of_a_carrier": {"charge_before": 1, "captures": "hole", "zero_phonon_line_eV": 0.73, "relaxation_energy_eV": 0.29, "mean_phonon_energy_meV": 14, "huang_rhys_factor": 21.2, "classical_barrier_to_nonradiative_capture_eV": 0.16, "emission_peak_if_radiative_eV": 0.44, "emission_width_at_300_K_eV": 0.29}}, "ground_state": {"method": "r²SCAN+rVV10", "program": "our DFT code", "energy_above_hull_meV_per_atom": 66, "magnetic_order": "none"}, "notes_on_the_results": {"notes": ["Aligned by the mean electrostatic potential, HSE06's valence-band top lies 0.13 eV below r²SCAN+rVV10's, and its conduction-band bottom 0.06 eV above r²SCAN+rVV10's, whose gap is 0.73 eV with the supercell's settings. These values leave out spin–orbit coupling, which narrows the ground state's gap by 0.20 eV. Unless it is said below, a deep level stays put while those edges move, so its depth changes by that edge's shift.", "The level (+2/−2) takes more than one electron at once (negative U), and there the charge +1 lies 0.41 eV higher, 0 lies 0.42 eV higher and −1 lies 0.21 eV higher by a hydrogen-like estimate.", "At a charge of −2, its 3 nearest Sb (at first 3.33 Å away) move by under 0.05 Å on average, and its 3 nearest Te (at first 3.38 Å away) move about 0.05 Å outwards. At a charge of +2, one Sb atom nearby moves 2.5 Å towards the site, and then has 2 Sb at 2.87 Å.", "At a charge of 0 it or the atoms near it can rearrange, but the best such structure that was found misses being stable by 0.42 eV where it comes nearest: its 3 nearest Sb (at first 3.33 Å away) move by up to 0.1 Å outwards and 0.7 Å inwards, and its 3 nearest Te (at first 3.38 Å away) move about 0.05 Å outwards, and two Sb have formed a bond of 3.17 Å.", "These energies put the crystal 66 meV per atom above its competing phases of other formulas, so it is taken as level with them, which narrows the chemical potentials' range or fixes them.", "At a charge of +1 the defect can capture a hole from the valence-band top, which frees 0.73 eV. The atoms then move, by 3.9 amu^½ Å in mass-weighted distance, and give 0.29 eV to phonons, so the emission peaks at 0.44 eV. Of that relaxation, 0.06 eV is the correction for the cell's size, mostly for the ions' polarisation beyond it. The motion and its forces are only those within the cell. By the forces that set off that motion, the phonons' mean energy is 14 meV, and so the Huang–Rhys factor is 21. That makes the band 0.15 eV wide at half its height in the cold, and 0.29 eV at 300 K. The two states' parabolas cross 0.16 eV up, which is the classical barrier to capture without light. Any error in HSE06's gap passes into these energies. This capture is at the level (+2/+1), 0.73 eV above the valence-band top and 0.18 eV below the conduction-band bottom. That isn't among the levels above, since the state at a charge of +1 misses being stable by 0.41 eV where it comes nearest. In that state, with one unpaired electron and 61% of the atoms' spin on three La and one Sb, one Sb atom nearby moves 2.4 Å towards the site, and then has 2 Sb at 2.88 to 2.92 Å and 2 La at 3.46 to 3.49 Å. Stiff modes rule the phonons' mean energy, so the Huang–Rhys factor is a lower bound. In our tests in GaN, this method's emission peaks were 0.15 to 0.9 eV too low.", "At a charge of 0 or above, the vacancy's holes can bond the anions around it in many ways. So further starting structures brought those anions together, or moved one towards the empty site. The most promising new structures, if any, were also relaxed in r²SCAN+rVV10, and count where it finds them clearly lower. A still lower one isn't ruled out. Much of the conduction-band bottom lies on La, whose 4f levels r²SCAN+rVV10 misplaces, so the defect's levels are less sure than usual.", "No growth is in equilibrium with so unstable a crystal. Its own atoms' chemical potentials are on average 0.07 eV higher than those that are used, and one element's may be many times that, which would shift the formation energies, but not the levels."], "on_the_method": {"known_error": "This sort of defect wasn't checked systematically, but donors' levels deeper than 0.1 eV were 0.4 eV from measured ones on average, and anion vacancies' 0.6 eV; formation energies were 0.5 eV off for Schottky and Frenkel pairs, nearly all in halides, and a like calculation of neutral oxygen vacancies was 0.8 eV off."}}, "run_times": {"this_property": ["Our DFT code, r²SCAN single point, 2 runs (4 atoms): 5 s (64 k-points) and 9 s (256 k-points) on 4 vCPUs (AMD EPYC).", "Our DFT code, r²SCAN single point with band energies, 3 runs (4 atoms): from 6 s (108 k-points, bands at 4 k-points) to 13 s (196 k-points, bands at 98 k-points) on 4 vCPUs (AMD EPYC), summing to 27 s.", "Our DFT code, HSE06 single point (4 atoms, 108 k-points): 15 s on 16 vCPUs (AMD EPYC).", "Our DFT code, r²SCAN DFPT Γ-point phonons, permittivity and Born charges with their ground state (4 atoms, 196 k-points, further k-points of its own for the field's response): 38 s on 16 vCPUs (AMD EPYC).", "pydefect, finite-size charge corrections, 39 runs: 2 to 4 s each on 4 vCPUs, summing to 90 s.", "Its runs, timed or not, include those on the perfect crystal, and any on an element, but not those behind its hull of competing phases."]}}